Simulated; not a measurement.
{"formula": "Nd2S3", "space_group": "Pnma", "property": "phonon spectrum", "method": {"name": "harmonic phonons by finite displacements in r²SCAN", "program": "Our DFT code for the forces and phonopy 4.13 for the interpolation, with our own scripts for the force constants and sums", "known_error": "In our tests of r²SCAN on insulators without moments, the highest optical frequency at Γ, without any longitudinal shift, was typically 1.3% from the measured one (91 crystals) and the entropy at 298 K 1.2% (62), with nine in ten within about 6 and 4%, but one soft polar mode was 30% too low."}, "notes": ["The force constants are from frozen waves at 8 distinct wavevectors, on a superlattice that is at least 8 Å across.", "The LO–TO splitting is from Born charges and ε∞ found by perturbation theory in our DFT code with r²SCAN.", "On a superlattice under 10 Å across the displacements may be off by 5% or more, since it has few of the long waves on which they rest.", "The sums over the modes are given whether or not the crystal survives to each temperature, and leave out anharmonicity and thermal expansion.", "The sums also lack the part of the 4f electrons that are held in the core.", "An instability between the calculated wavevectors could be missed, as could a weak one to a uniform strain.", "The Debye temperature is that of a Debye spectrum with the same mean frequency, and can lie far from the usual one, which rests on the sound waves.", "The dispersion's lines are in the reciprocal axes of the conventional cell, and run from Γ up to the wave that doubles the primitive cell. A point with * is interpolated, which is least sure for the lowest branches, and can make a real mode imaginary. At ζ = 0 the longitudinal modes have their shift for that direction. On a superlattice under 10 Å across, a low mode with * can be off by half or more, as one was in our test of HfVGe.", "Wavevectors q are in the reciprocal axes of the conventional cell.", "Our tests of these vibrations against measurement had no crystal with a partly filled 4f shell in the core.", "The remaining notes are on the crystal's structure and ground state.", "Nd is calculated as trivalent, with its 4f electrons held in the core, so their moment and levels are left out. Its PAW file is pslibrary's, regenerated with an added f projector that was set by agreement with VASP."], "caution": "The crystal's structure or ground state is in some doubt; see the notes after the results.", "values": {"has_imaginary_modes": false, "highest_frequency_cm-1": 328, "optical_frequencies_at_gamma_cm-1": [48, 50, 56, 57, 73, 79, 80, 81, 84, 85, 88, 90, 94, 95, 105, 120, 124, 127, 146, 147, 150, 166, 178, 183, 187, 188, 190, 194, 196, 196, 199, 201, 204, 212, 213, 213, 218, 218, 223, 223, 223, 225, 228, 236, 236, 240, 243, 245, 249, 280, 285, 287, 293, 297, 312, 327, 327], "frequencies_at_zone_boundary_cm-1": {"q = (0, 0, 1/2)": [28, 28, 28, 28, 49, 49, 68, 68, 71, 71, 83, 83, 90, 90, 90, 90, 99, 99, 128, 128, 139, 139, 152, 152, 176, 176, 182, 182, 191, 191, 195, 195, 198, 198, 202, 202, 217, 217, 218, 218, 219, 219, 227, 227, 231, 231, 236, 236, 244, 244, 263, 263, 289, 289, 294, 294, 308, 308, 327, 327], "q = (1/2, 0, 0)": [50, 50, 57, 57, 65, 65, 71, 71, 76, 76, 76, 76, 86, 86, 97, 97, 103, 103, 119, 119, 128, 128, 143, 143, 161, 161, 170, 170, 192, 192, 194, 194, 197, 197, 204, 204, 215, 215, 222, 222, 222, 222, 225, 225, 237, 237, 240, 240, 249, 249, 252, 252, 275, 275, 295, 295, 322, 322, 326, 326], "q = (1/2, 0, 1/2)": [52, 52, 59, 59, 62, 62, 66, 66, 74, 74, 82, 82, 83, 83, 101, 101, 108, 108, 109, 109, 134, 134, 139, 139, 162, 162, 168, 168, 193, 193, 195, 195, 196, 196, 203, 203, 216, 216, 220, 220, 224, 224, 225, 225, 237, 237, 240, 240, 248, 248, 252, 252, 277, 277, 293, 293, 325, 325, 325, 325], "q = (1/2, 1/2, 0)": [76, 76, 76, 76, 84, 84, 84, 84, 95, 95, 95, 95, 101, 101, 101, 101, 133, 133, 133, 133, 153, 153, 153, 153, 174, 174, 174, 174, 193, 193, 193, 193, 202, 202, 202, 202, 219, 219, 219, 219, 228, 228, 228, 228, 239, 239, 239, 239, 262, 262, 262, 262, 288, 288, 288, 288, 299, 299, 299, 299], "q = (1/2, 1/2, 1/2)": [77, 77, 77, 77, 83, 83, 83, 83, 95, 95, 95, 95, 101, 101, 101, 101, 133, 133, 133, 133, 153, 153, 153, 153, 174, 174, 174, 174, 192, 192, 192, 192, 202, 202, 202, 202, 223, 223, 223, 223, 225, 225, 225, 225, 239, 239, 239, 239, 263, 263, 263, 263, 287, 287, 287, 287, 299, 299, 299, 299], "q = (0, 1/2, 0)": [79, 79, 83, 83, 86, 86, 87, 87, 90, 90, 96, 96, 101, 101, 108, 108, 117, 117, 140, 140, 147, 147, 161, 161, 164, 164, 178, 178, 186, 186, 190, 190, 204, 204, 208, 208, 208, 208, 220, 220, 227, 227, 231, 231, 244, 244, 247, 247, 256, 256, 266, 266, 279, 279, 298, 298, 299, 299, 299, 299], "q = (0, 1/2, 1/2)": [80, 80, 83, 83, 85, 85, 86, 86, 93, 93, 97, 97, 99, 99, 108, 108, 116, 116, 143, 143, 146, 146, 161, 161, 167, 167, 173, 173, 186, 186, 192, 192, 203, 203, 205, 205, 209, 209, 221, 221, 228, 228, 230, 230, 244, 244, 249, 249, 252, 252, 268, 268, 280, 280, 298, 298, 298, 298, 299, 299]}, "dispersion_cm-1": {"(ζ, 0, 0)": {"ζ = 0": [0, 0, 0, 48, 50, 56, 57, 74, 79, 80, 81, 84, 85, 88, 90, 94, 95, 105, 120, 124, 127, 146, 147, 150, 166, 183, 187, 188, 190, 191, 194, 196, 196, 201, 204, 212, 213, 213, 218, 218, 223, 223, 223, 225, 228, 236, 236, 240, 243, 245, 246, 269, 280, 285, 287, 293, 312, 318, 327, 327], "ζ = 1/4*": [29, 31, 48, 53, 57, 59, 62, 68, 76, 79, 81, 82, 85, 86, 89, 95, 105, 108, 116, 123, 123, 142, 146, 146, 165, 168, 172, 181, 192, 193, 194, 194, 196, 203, 205, 207, 210, 218, 220, 220, 222, 223, 225, 226, 230, 236, 238, 238, 246, 247, 252, 262, 276, 279, 290, 295, 319, 320, 326, 327], "ζ = 1/2": [50, 50, 57, 57, 65, 65, 71, 71, 76, 76, 76, 76, 86, 86, 97, 97, 103, 103, 119, 119, 128, 128, 143, 143, 161, 161, 170, 170, 192, 192, 194, 194, 197, 197, 204, 204, 215, 215, 222, 222, 222, 222, 225, 225, 237, 237, 240, 240, 249, 249, 252, 252, 275, 275, 295, 295, 322, 322, 326, 326]}, "(0, ζ, 0)": {"ζ = 0": [0, 0, 0, 48, 50, 56, 57, 73, 79, 80, 81, 84, 85, 88, 90, 94, 95, 105, 120, 124, 127, 146, 147, 150, 166, 178, 183, 187, 188, 190, 196, 196, 197, 199, 204, 212, 213, 213, 218, 218, 223, 223, 223, 225, 225, 236, 236, 240, 243, 245, 249, 280, 285, 287, 293, 297, 312, 316, 327, 327], "ζ = 1/4*": [53, 57, 67, 68, 73, 79, 80, 85, 86, 94, 99, 102, 105, 107, 116, 119, 119, 120, 122, 124, 129, 130, 131, 136, 163, 167, 170, 178, 180, 184, 193, 199, 200, 204, 206, 208, 210, 213, 222, 228, 229, 232, 235, 237, 239, 245, 246, 247, 251, 252, 252, 270, 272, 275, 294, 294, 301, 311, 311, 312], "ζ = 1/2": [79, 79, 83, 83, 86, 86, 87, 87, 90, 90, 96, 96, 101, 101, 108, 108, 117, 117, 140, 140, 147, 147, 161, 161, 164, 164, 178, 178, 186, 186, 190, 190, 204, 204, 208, 208, 208, 208, 220, 220, 227, 227, 231, 231, 244, 244, 247, 247, 256, 256, 266, 266, 279, 279, 298, 298, 299, 299, 299, 299]}, "(0, 0, ζ)": {"ζ = 0": [0, 0, 0, 48, 50, 56, 57, 73, 79, 80, 81, 84, 85, 88, 90, 94, 95, 105, 120, 127, 132, 146, 150, 154, 173, 178, 183, 187, 188, 190, 194, 196, 196, 199, 201, 204, 213, 213, 218, 218, 223, 223, 223, 225, 228, 236, 236, 240, 243, 245, 249, 278, 285, 287, 293, 297, 301, 312, 327, 327], "ζ = 1/4*": [14, 15, 25, 41, 41, 61, 63, 67, 77, 77, 82, 83, 84, 89, 90, 91, 99, 103, 121, 131, 132, 144, 150, 154, 174, 178, 183, 183, 189, 191, 194, 196, 197, 200, 200, 203, 214, 215, 218, 218, 220, 222, 226, 227, 228, 236, 236, 236, 243, 245, 254, 272, 288, 288, 293, 296, 304, 311, 327, 327], "ζ = 1/2": [28, 28, 28, 28, 49, 49, 68, 68, 71, 71, 83, 83, 90, 90, 90, 90, 99, 99, 128, 128, 139, 139, 152, 152, 176, 176, 182, 182, 191, 191, 195, 195, 198, 198, 202, 202, 217, 217, 218, 218, 219, 219, 227, 227, 231, 231, 236, 236, 244, 244, 263, 263, 289, 289, 294, 294, 308, 308, 327, 327]}}, "density_of_states": {"bin_width_cm-1": 20, "percent_of_modes": [0, 1, 2, 8, 11, 7, 7, 4, 7, 7, 11, 11, 8, 5, 6, 4, 1]}, "mean_frequency_cm-1": 180, "mean_frequency_by_element_cm-1": {"Nd": 112, "S": 225}, "debye_temperature_of_the_mean_frequency_K": 345, "widest_gap_cm-1": 0, "zero_point_energy_meV_per_atom": 33.4, "vibrational_free_energy_meV_per_atom": {"50 K": 33, "100 K": 30, "200 K": 12, "298 K": -17, "600 K": -146, "1000 K": -377}, "vibrational_entropy_J_per_K_mol_atoms": {"50 K": 3.1, "100 K": 10.4, "200 K": 23.2, "298 K": 32.1, "600 K": 48.9, "1000 K": 61.5}, "isochoric_heat_capacity_J_per_K_mol_atoms": {"50 K": 6.5, "100 K": 14.8, "200 K": 21.4, "298 K": 23.2, "600 K": 24.5, "1000 K": 24.8}, "isochoric_specific_heat_at_298_K_J_per_g_K": 0.302, "mean_on_site_force_constant_N_per_m": {"Nd": 125, "S": 101}, "rms_displacement_along_one_axis_at_298_K_Å": {"Nd": 0.081, "S": 0.086}, "rms_displacement_along_one_axis_at_0_K_Å": {"Nd": 0.035, "S": 0.051}, "rms_displacement_by_axis_at_298_K_Å": {"Nd": {"a": 0.085, "b": 0.074, "c": 0.084}, "S": {"a": 0.087, "b": 0.085, "c": 0.086}}}, "measured": ["Measured: Debye temperature 387 K (α, calorimetric, Debye fit to data above 150 K).", "Measured on Nd2S3 (phase not stated): heat capacity 29.281 cal/(mol K) (298 K).", "Measured: standard entropy 185.4 J/(mol K) (orthorhombic, 298 K)."], "structure": {"cell": {"a": 7.514, "b": 4.055, "c": 15.687}, "sites": [["Nd", "4c", 0.1444, 0.25, 0.2041], ["Nd", "4c", 0.2648, 0.25, 0.956], ["S", "4c", 0.0098, 0.25, 0.3911], ["S", "4c", 0.1466, 0.25, 0.7811], ["S", "4c", 0.374, 0.25, 0.5673]], "relaxed_in": "r²SCAN", "starting_structure": "a calculated one from the Materials Project"}, "ground_state": {"method": "r²SCAN", "program": "our DFT code", "energy_above_hull_meV_per_atom": 0, "magnetic_order_without_4f_moments": "none"}, "notes_on_the_results": {"notes": ["The optical frequencies at Γ are without the shift of the longitudinal modes, which takes none above the highest.", "The zone's boundary is listed only where a wave doubles the cell. The softest mode there has 76% of its kinetic energy on Nd and 24% on S, and moves the atoms mostly along b.", "The spectrum has no gap wider than 6 cm⁻¹.", "The remaining notes are on the crystal's structure and ground state.", "Learned potentials relaxed some other structures of this formula and put them higher, and DFT didn't calculate them, so one may still be lower.", "At its size, the gap in r²SCAN is typically 20 to 40% too narrow, by our tests, and can be under half the real one."]}, "run_times": {"this_property": ["Our DFT code, r²SCAN single point (20 atoms, 64 k-points): 46 s on 4 vCPUs (AMD EPYC).", "Our DFT code, r²SCAN single point, 82 runs: from 20 s (20 atoms, 64 k-points) to 62 s (40 atoms, 32 k-points) on 16 vCPUs (AMD EPYC), summing to 63 min.", "Our DFT code, r²SCAN DFPT permittivity and Born charges with their ground state (20 atoms, 60 k-points, 240-point k-mesh for the field's response in a reduced basis): 4.9 min on 16 vCPUs (AMD EPYC).", "phonopy, phonon spectrum and thermal properties from given force constants (20 atoms): 5 s on 4 vCPUs (Intel Xeon).", "phonopy, phonon density of states from given force constants (20 atoms): 2 s on 4 vCPUs (Intel Xeon).", "phonopy, phonon dispersion from given force constants (20 atoms): 2 s on 4 vCPUs (Intel Xeon).", "Together these used 18 vCPU-hours."]}}